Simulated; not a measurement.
{"property": "binding of a point defect to a dislocation", "host": "GaAs", "host_structure": "zinc-blende", "dislocation": "Lomer edge dislocation", "burgers_vector": "1/2⟨110⟩, 4.01 Å long", "line": "⟨110⟩", "glide_plane": "{001}", "core": "As core", "form": "5/7 ring (rings as seen along the line)", "defect": "Cu in place of Ga", "series": ["Substitutes for Ga, and its vacancy, at the Lomer edge dislocation (As core) in GaAs, by defect", "Cu in place of Ga at the dislocations of GaAs, by dislocation"], "definition": "The defect's energy in the perfect crystal less that at its best place found at the core, each over the same cell without it, so that a positive value means attraction. The defect is defined by the atoms added and removed, and may take any shape. The main value has the Fermi level 47% of the way up each method's own gap, which is about as near to the middle as the clean cores stay neutral in HSE06, and on each side the charge that HSE06 makes stable there, among those found. The cores' own bands keep their filling.", "cell": "A periodic cell of 560 atoms, 16.0 Å long along the line, has two straight dislocations of opposite sign. Each lies 20 Å from the nearest other, and the cell was strained to cancel its mean stress, except along the line. The two cores are chemically unlike, and can carry opposite charges, which shifts each one's electrostatic potential. One dislocation takes the defect.", "method": "Plane-wave PAW DFT in our DFT code, at 0 K, with no vibrations or spin–orbit coupling. Every run has a cutoff of 330 eV (the middle of its fade, and below the program's default for many elements), with our DFT code's larger frozen core for As, and Gaussian smearing of 0.01 eV. r²SCAN relaxed the structures, at its own lattice. The values in HSE06 and a dielectric-dependent r²SCAN hybrid (8.6% exact exchange, which is 1/ε∞ in r²SCAN) are single points on those. Each supercell's energy follows our DFT code's search for lower electronic states, magnetic ones included. The reference is a perfect supercell of 576 atoms with the same length along the line. Forces are under 0.02 eV/Å, at the k-point (¼, ¼, ¼). Charged cells have Kumagai and Oba's correction, with r²SCAN's static permittivity (a mean of 13.7), and the two cells are aligned by the potential at the atoms farthest from the cores. A charge counts only where our own test finds its carriers bound to the defect, and not spread through the cell or along a core. A carrier that only a hybrid's own relaxation would trap is missed.", "search": "At the core the learned potential PET-MAD made 56 relaxations, from unlike sites and from random leaps. At each charge of the main search another learned potential relaxed 35 starts. DFT relaxed 10 structures: the lowest of those and some sites picked for their strain or bonding, and at other charges its own lowest and some with a bond opened. The perfect crystal was searched likewise, with 9 in DFT.", "known_errors": "This kind of calculation missed its small check against measurements. In Si, r²SCAN binds neutral O 44% and neutral B 90% more strongly than measured, and neutral Au 53% more weakly, though measurements average over sites. A weaker check of sites, mostly against images of nitride alloys, passed with 9 of 10: in eight cases in GaN, AlN and diamond (four from one experiment) r²SCAN puts the solute on the observed side of the core, as its size alone would, and in GaN it picks the dislocation that gathers more Al, but not the one that gathers more Mg. Binding energies in other hosts, and the charge levels, are unchecked. In 15 repeats, a cell with 1.8 times the atoms changed r²SCAN's binding by 0.025 eV (3%) on average, and by up to 0.08 eV (20%) for a charged dopant in GaAs. In 5, a longer line changed it by 0.016 eV (1%) on average. In 29 random cases, two searches from different seeds, one twice as wide and neither with exchanges of atoms, gave main values within 0.05 eV in 25. For a vacancy and an interstitial in SiC they differed by 0.6 and 0.7 eV (19 and 66%). In 6 cases the energy at some charge differed by over 0.1 eV, so the other charges and the levels are less sure. On 67 bindings in 14 semiconductors, r²SCAN in VASP differed by 0.024 eV (2%) on average, and at most by 0.18 eV (43%), for Cu in InP. That leaves out five in which VASP ended in another spin state, and those in which it gave no value. In 58 tests of r²SCAN, PBEsol and RPBE on small cells, these settings gave forces within 0.5% of those at 600 eV with the default cores.", "doubts": ["A charged defect's binding here includes the electrostatic potential of a charged line, which depends on the distance to the other core, and in a real crystal on its screening.", "Some of these results are doubtful; see the notes after them."], "charge": {"at_the_core": -2, "in_the_perfect_crystal": -2}, "binding_energy_eV": {"r²SCAN": 1.25, "HSE06": 1.37, "dielectric-dependent r²SCAN hybrid": 1.33}, "agreement": "All find attraction. They span 0.12 eV, or 9% of their mean size.", "by_charge": {"+3": {"r²SCAN at the core": "not calculated", "r²SCAN in the perfect crystal": "leaves holes in a band"}, "+2": {"r²SCAN at the core": "not calculated", "r²SCAN in the perfect crystal": "4 As at 2.35–2.38 Å, 0.0 μB, and metastable, as freeing carriers to a band gains 0.09 eV"}, "+1": {"r²SCAN at the core": "not calculated", "r²SCAN in the perfect crystal": "4 As at 2.36–2.38 Å, 1.0 μB"}, "0": {"r²SCAN at the core": "leaves holes in a band", "r²SCAN in the perfect crystal": "4 As at 2.36–2.37 Å, 0.0 μB"}, "−1": {"r²SCAN at the core": "leaves holes in a band", "r²SCAN in the perfect crystal": "4 As at 2.36–2.37 Å, 1.0 μB"}, "−2": {"r²SCAN at the core": "4 As at 2.40–2.57 Å, 0.0 μB", "r²SCAN in the perfect crystal": "4 As at 2.35 Å, 0.0 μB", "binding_eV": {"r²SCAN": 1.25, "HSE06": 1.37}}}, "charge_levels": {"about": "Transitions between the charges that count, in eV above the perfect crystal's valence edge, so with no shallow, hydrogen-like ones. HSE06 has only the charges that r²SCAN makes stable in or near its gap, at the core or in the crystal. The core's are given only within the window in which the clean core stays neutral, as judged by the clean array's bands and by opening a bond to trap two carriers.", "r²SCAN": {"crystal's_gap": 0.96, "in_the_perfect_crystal": {"+1/0": 0.01, "0/−1": 0.12, "−1/−2": 0.4}, "window": [0.24, 0.37], "at_the_core": "none found", "binding_eV_with_the_Fermi_level_at_the_window's_ends": [1.09, 1.22]}, "HSE06": {"crystal's_gap": 1.36, "in_the_perfect_crystal": {"0/−1": 0.12, "−1/−2": 0.49}, "window": [0.28, 0.69], "at_the_core": "none found", "binding_eV_with_the_Fermi_level_at_the_window's_ends": [1.16, 1.37]}}, "structures_in_r²SCAN": {"about": "Of the main states. Atoms are given in Å from the guest, with z along the line, and at the core y normal to {001}. The crystal's nearest neighbours are 2.45 Å apart. A Löwdin charge depends on its basis, and suits only a comparison of the two places.", "clean_core": {"period_ang": 4.01, "in_8.02_ang_of_line": {"rings_of_3_4_5_or_7_atoms": {"5": 4, "7": 4}, "atoms_without_their_four_usual_neighbours": {"As bonded to 1 As and 3 Ga": 4}}, "shortest_and_longest_bonds_ang": {"Ga–As": [2.36, 2.66], "As–As": [2.49, 2.49]}, "least_and_greatest_bond_angle_deg": [93, 127]}, "at_the_core": {"ang_from_the_core's_middle": 3.3, "side": "away from the extra half-plane (stretched)", "clean_site's_Voronoi_volume_percent_over_the_crystal's": 18.9, "clean_site's_neighbours": {"As": 4}, "electron's_potential_energy_at_the_clean_site_over_the_far_atoms'_eV": -0.63, "nearest_atoms": "4 As at 2.40–2.57 Å", "ang_off_its_site": 0.03, "host_atoms_that_moved_over_0.3_bonds": 0, "Lowdin_charge_e": 0.71, "moment_added_to_the_cell_muB": 0.0, "charge_correction_eV": 0.2, "atoms": ["Cu 0.00 0.00 0.00", "As -0.01 -1.47 -1.90", "As -0.01 -1.47 1.90", "As 2.22 1.26 0.00", "As -2.24 1.26 0.00", "Ga -0.01 -0.11 3.95", "Ga -0.01 -0.12 -3.95", "Ga 1.98 -3.01 2.01", "Ga 1.98 -3.01 -2.02", "Ga -1.99 -3.01 -2.01", "Ga -1.99 -3.01 2.01", "Ga 4.25 -0.15 0.00", "Ga -4.26 -0.14 0.00", "Ga 2.71 2.66 1.94", "Ga 2.71 2.66 -1.95", "Ga -2.72 2.66 -1.94", "Ga -2.73 2.66 1.95"]}, "in_the_perfect_crystal": {"nearest_atoms": "4 As at 2.35 Å", "ang_off_its_site": 0.0, "host_atoms_that_moved_over_0.3_bonds": 0, "Lowdin_charge_e": 0.74, "moment_added_to_the_cell_muB": 0.0, "charge_correction_eV": 0.22, "atoms": ["Cu 0.00 0.00 0.00", "As 1.11 -0.79 -1.92", "As 1.11 -0.79 1.92", "As 0.00 2.35 0.00", "As -2.22 -0.78 0.00", "Ga 2.24 3.26 0.00", "Ga -3.45 -0.03 -1.94", "Ga -1.12 3.26 1.94", "Ga -1.12 3.26 -1.94", "Ga -3.45 -0.03 1.94", "Ga -2.33 -3.20 0.00", "Ga 0.05 -0.03 3.96", "Ga 0.05 -0.03 -3.96", "Ga 3.41 -0.03 2.02", "Ga 3.41 -0.03 -2.02", "Ga 1.17 -3.20 -2.02", "Ga 1.17 -3.20 2.02"]}}, "notes_on_the_results": {"doubts": ["In r²SCAN the clean cell would itself take up charge at that Fermi level, so the neutral line isn't the true reference there.", "So whatever happens over about 5 Å from a core may owe more to the cell than to a lone dislocation."]}, "run_times": ["r²SCAN relaxation of the host alone in the dipole's cell, with a search for lower electronic states, in our DFT code (560 atoms): 49 s on one H200.", "a search of a defect's sites and shapes, with the learned potential PET-MAD, 2 runs (560 to 576 atoms): 145 to 241 s each on 16 vCPUs (AMD EPYC).", "r²SCAN relaxation of the defect in the dipole's cell, with a search for lower electronic states, in our DFT code, 10 runs (560 atoms): 63 to 222 s each on one H100.", "relaxations with a learned potential, and not DFT, 10 runs (560 to 576 atoms): 3 to 8 s each on one shared H100.", "HSE06 single point of the defect in the dipole's cell, with a search for lower electronic states, in our DFT code (560 atoms): 117 s on one H100.", "HSE06 single point of the host alone in the dipole's cell, with a search for lower electronic states, in our DFT code (560 atoms): 83 s on one H200.", "r²SCAN relaxation of carriers that the clean core traps, in the dipole's cell, with a search for lower electronic states, in our DFT code (560 atoms): 52 s on one H100.", "r²SCAN relaxation of carriers that the clean core traps, in the dipole's cell, with a search for lower electronic states, in our DFT code (560 atoms): 59 s on one H200.", "dielectric-dependent r²SCAN hybrid single point of the defect in the dipole's cell, with a search for lower electronic states, in our DFT code (560 atoms): 135 s on one H100.", "dielectric-dependent r²SCAN hybrid single point of the host alone in the dipole's cell, with a search for lower electronic states, in our DFT code (560 atoms): 116 s on one H200.", "r²SCAN relaxation of the host alone in the perfect supercell, with a search for lower electronic states, in our DFT code (576 atoms): 41 s on one H100.", "r²SCAN relaxation of the defect in the perfect supercell, with a search for lower electronic states, in our DFT code, 9 runs (576 atoms): 66 to 208 s each on one H100.", "HSE06 single point of the defect in the perfect supercell, with a search for lower electronic states, in our DFT code, 5 runs (576 atoms): 123 to 759 s each on one H100.", "HSE06 single point of the host alone in the perfect supercell, with a search for lower electronic states, in our DFT code (576 atoms): 87 s on one H200.", "dielectric-dependent r²SCAN hybrid single point of the defect in the perfect supercell, with a search for lower electronic states, in our DFT code (576 atoms): 148 s on one H100.", "dielectric-dependent r²SCAN hybrid single point of the host alone in the perfect supercell, with a search for lower electronic states, in our DFT code (576 atoms): 114 s on one H200."]}